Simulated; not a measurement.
{"formula": "BaTeS2O8", "space_group": "C2/m", "property": "electric field gradients and quadrupole couplings", "method": {"name": "r²SCAN", "program": "dft", "known_error": "In our tests on 74 crystals, 83 quadrupole couplings of various elements lay typically 10% from the measured ones, and within 25% four times in five, though small ones can be far off."}, "notes": ["The gradients are for atoms at rest. Vzz is the tensor's principal value of largest size. A coupling is the size of eQVzz/h, for the isotope's tabulated quadrupole moment Q (Stone, IAEA, INDC(NDS)-0833, 2021). A site's number counts its element's sites in the structure's order.", "Spin–orbit coupling is left out, which can move the gradients at and beside Te. In our tests it moved some heavy elements' by next to nothing, and Bi's in Bi₂Se₃ by over half.", "The remaining notes are on the crystal's structure and ground state.", "The gap in r²SCAN is typically 20 to 30% too narrow, by our tests."], "caution": "Some of these results are doubtful; see the notes after them.", "structure": {"cell": {"a": 11.231, "b": 5.358, "c": 6.777, "beta": 119.8}, "sites": [["Ba", "2a", 0, 0, 0], ["Te", "2d", 0, 0.5, 0.5], ["S", "4i", 0.2058, 0, 0.6961], ["O", "4i", 0.1646, 0, 0.456], ["O", "4i", 0.3532, 0, 0.8507], ["O", "8j", 0.1434, 0.2216, 0.752]], "relaxed_in": "r²SCAN", "starting_structure": "a calculated one from the Alexandria database"}, "values": {"sites": {"Ba": {"Vzz_1e21_V_per_m2": -10.2, "asymmetry": 0.84, "isotope": "137Ba", "quadrupole_coupling_size_MHz": 58.1, "highest_NQR_line_MHz": 32.2}, "Te": {"Vzz_1e21_V_per_m2": -202, "asymmetry": 0.03}, "S": {"Vzz_1e21_V_per_m2": -3.2, "asymmetry": 0.49, "isotope": "33S", "quadrupole_coupling_size_MHz": 5.36, "highest_NQR_line_MHz": 2.79}, "O1": {"Vzz_1e21_V_per_m2": 13.1, "asymmetry": 0.04, "Vzz_axis": "towards a neighbouring S", "isotope": "17O", "quadrupole_coupling_size_MHz": 8.14, "highest_NQR_line_MHz": 2.44}, "O2": {"Vzz_1e21_V_per_m2": 12.9, "asymmetry": 0.2, "Vzz_axis": "towards a neighbouring S", "isotope": "17O", "quadrupole_coupling_size_MHz": 8.01, "highest_NQR_line_MHz": 2.38}, "O3": {"Vzz_1e21_V_per_m2": 13.9, "asymmetry": 0.35, "Vzz_axis": "towards a neighbouring S", "isotope": "17O", "quadrupole_coupling_size_MHz": 8.61, "highest_NQR_line_MHz": 2.52}}}, "ground_state": {"method": "r²SCAN", "program": "dft", "energy_above_hull_meV_per_atom": 90, "magnetic_order": "none"}, "notes_on_the_results": {"notes": ["By Löwdin's projections, O1's p orbital along the axis of Vzz holds 1.45 electrons, and the two across it 1.78 each on average; O2's p orbital along the axis of Vzz holds 1.44 electrons, and the two across it 1.76 each on average; O3's p orbital along the axis of Vzz holds 1.42 electrons, and the two across it 1.78 each on average. These counts move charge from anions to cations, so they compare only between sites with like neighbours, and to about 0.03 electron. In our tests such counts followed large changes of a gradient, but not always those of about 10%.", "Where the asymmetry is near 1, Vzz's sign and axis say little."]}, "run_times": {"this_property": ["r²SCAN single point with electric field gradients (12 atoms, 240 k-points): 14 s on 4 vCPUs (AMD EPYC).", "r²SCAN single point (12 atoms, 240 k-points): 24 s on 4 vCPUs (AMD EPYC).", "Together these used 2.5 vCPU-minutes."]}}